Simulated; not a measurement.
{"title": "the dangling bond of (*Si)₂(*SiCl)Si• taking F from SF₆, on Si(100)-(2×1), with one Cl on each dimer atom", "sort": "a dangling bond's halogenation", "process": "chemical etching, by neutral molecules or atoms in a vacuum, with no ions, light or solvent", "equation": "(*Si)₂(*SiCl)Si• + SF₆(g) → (*Si)₂(*SiCl)SiF + SF₅(g)", "notation": "A star marks an atom that is bound to the rest of the solid, a dot a dangling bond, and (g) one molecule or atom in the gas.", "surface": "Si(100)-(2×1), with one Cl on each dimer atom. On the reacting Si atom, Cl was taken off, which leaves a dangling bond.", "molecules": ["SF₆, sulfur hexafluoride"], "series": [{"series": "A dangling bond takes a halogen from a molecule (the surface: Si(100)-(2×1), with one Cl on each dimer atom; the site: 1; the atom's end groups: none; the atom's bonds to the solid: 3)", "what_changes": "the etchant", "here": "SF₆"}, {"series": "A dangling bond takes a halogen from a molecule (the etchant: SF₆; the atom's end groups: none; the atom's bonds to the solid: 3)", "what_changes": "the surface and its site", "here": "Si(100)-(2×1), with one Cl on each dimer atom; site 1; (*Si)₂(*SiCl)Si"}], "method": {"slab": "The slab was cut from the bulk crystal, with 7 atomic layers and an H-capped back. The lowest 2 layers and their H are held. For this record DFT relaxed all but the 32 held atoms of the slab's 79 (Si₅₆H₁₆Cl₇), in a periodic cell of 10.87 by 10.87 Å at 90° (1.18 nm²) that is 27.5 Å high. The cell's sides and the held atoms' places were set beforehand, with our DFT code, another plane-wave PAW code.", "dft": "Plane-wave PAW DFT in VASP 6.6.1, with a cutoff of 500 eV, a 2×2 mesh of k-points shifted from Γ by 0.5 and 0.5 of a step, Gaussian smearing of 0.01 eV and a dipole correction. Each gas is one molecule in a box, at the same cutoff. The PAW datasets are VASP's Cl_h, F_GW_new, H_GW, S_h and Si, whose projectors are applied in real space on slabs. Structures were converged on r²SCAN+rVV10's own forces, to 0.03 eV/Å unless a doubt says otherwise, by our optimiser, in which a learned potential only chooses the next point. Each energy is then a single point from a fresh start, with its total moment held at a whole number. Where a closed shell on a slab had orbitals that polarise easily, or a narrow gap, a start with opposed moments was tried too, and a triplet if that won, if the gap was narrow or, in r²SCAN+rVV10, if one atom had filled and empty levels close together. A molecule with a small gap was tried at other total moments. Other methods began from r²SCAN+rVV10's moments, and on a slab kept an open shell's total. The lowest state is given, and that search can miss a lower one. The values in HSE06-D3(BJ), rev-vdW-DF2 and RPBE are such single points on r²SCAN+rVV10's structures, and not those methods' own minima or saddles. RPBE has no dispersion term, so can put a state that dispersion binds, as it does a large adsorbed molecule, far too high. Short launches in RPBE start each run, seed its spins, and print the charges of r²SCAN+rVV10's orbitals, which they then hold still. Their energies and forces, of which VASP can warn, aren't used. HSE06's exact exchange is on VASP's coarser grid (PRECFOCK = Fast), which by an estimate puts about 1% of such cases off by 0.02 to 0.05 eV, or over 10% of a small value.", "search": "Paths were searched with the potential PET-MAD (PET-MAD-S 1.6, learned from r²SCAN without spin), with D3(BJ) added. From 1 choice of reacting atoms it relaxed 100 poses with the bonds half made, tried to climb from 6 of them to saddles, and drove the bonds from 10 other starts, and found 10 paths, repeats included. 2 of the lowest paths were then tried in DFT. The record gives one that runs downhill from the gas if there is one, and otherwise the lowest, preferring those without side reactions. Each saddle has a negative curvature in DFT, and was followed down on both sides. A lower path, or another reaction altogether, may exist. Any barrier between the gas and the path's start wasn't searched for in DFT. Beside those counts, a second search from 25 new starts, with another learned potential, offered DFT one further path. The path that is given came from it. The lowest product was also sought by a second search, from new starts.", "clusters": "A value “on a cluster” is the slab's in HSE06-D3(BJ), plus the named method's less HSE06-D3(BJ)'s on H9F6SSi4, which is cut from each structure around the reacting atoms, with H on its 9 cut bonds. A gas is its own cluster. Those runs are PySCF's, all-electron and scalar-relativistic (X2C), with density fitting and no counterpoise correction. The functionals are in x2c-TZVPPall with added diffuse functions, and the VV10 and rVV10 terms are evaluated on densities that were converged without them. Whatever the cluster leaves out, such as most of a molecule's binding by dispersion, stays the hybrid's. As a test of the cut, the change from r²SCAN+rVV10 to HSE06-D3(BJ) in the barrier differs by 0.10 eV between cluster and slab, or 27% of that value. In six steps of deposition, ωB97M-V's values on a cluster lay a mean 0.07 eV (6%) from its values on the whole slab in our DFT code, mostly binding more, and 0.19 eV (25%) for one adsorption.", "zero_point_terms": "They are harmonic, from the vibrations of 11 atoms at and around the reacting bonds, with all the others held. DFT's are from central differences of 0.03 Å, which soften the turning of an X–H, so that a free H₂'s or HF's reads up to about 200i cm⁻¹. "}, "known_errors": ["For five abstractions of H from silanes and germane by H or Br atoms in the gas, whose measured activation energies are 0.03 to 0.22 eV, r²SCAN+rVV10 and HSE06-D3(BJ) gave no barrier, and CCSD(T) on r²SCAN+rVV10's paths was 67% too low, so all missed our mark. These checks, and any counts of repeated searches, are from calculations in our DFT code, another code. The quickest 26 of 28 steps that were searched afresh in both codes had the same sort of outcome, though in one a search found only a part of the path. Their r²SCAN+rVV10 barriers and other energies differed by a mean 0.018 eV (under 2%), and by at most 0.05 eV but for two reaction energies (0.13 and 0.28 eV), whose searches probably found different products. The other 2 weren't compared.", "In a random 44 steps with a whole barrier, a harder search from another seed moved that by a mean 0.04 eV (3%), and lowered no highest saddle by over 0.05 eV, but in two it found only a barrier 0.3 or 0.5 eV (5 or 48%) higher. Of eight with a partial or stray path, it lowered one by 1.05 eV (75% of those barriers' mean). Of 11 with no barrier, it gave a saddle in one. ", "Energies are electronic ones, extrapolated to no smearing, with no zero-point, thermal or entropy terms and no spin–orbit coupling. They hold for this slab and coverage, and the slab's size wasn't varied for this case."], "doubts": ["Semilocal DFT spreads an unpaired electron too widely, which usually lowers a radical's barriers, and can remove them."], "reacting_bonds": {"mechanism_searched": "The reacting Si atom takes F from the molecule, whose rest leaves as a radical.", "site_and_mechanism": "directly", "bonds_to_form": ["Si49–F81"], "bonds_to_break": ["F81–S80"]}, "outcome": "One saddle was found on the path.", "values": [{"quantity": "barrier", "definition": "The energy of the saddle less that of the path's start.", "eV": {"r²SCAN+rVV10": 0.35, "HSE06-D3(BJ)": 0.62, "rev-vdW-DF2": 0.1, "RPBE": 0.31, "ωB97M-V on a cluster": 0.76}, "agreement": "The slab's 3 methods with dispersion span 0.52 eV, or 149% of r²SCAN+rVV10's value.", "zero_point_term_to_add_eV": {"r²SCAN+rVV10": -0.07}}, {"quantity": "saddle's energy from the gas", "definition": "The energy of the saddle less that of the reactants apart. It's negative where the saddle lies below the gas's level.", "eV": {"r²SCAN+rVV10": 0.12, "HSE06-D3(BJ)": 0.39, "rev-vdW-DF2": -0.11, "RPBE": 0.38, "ωB97M-V on a cluster": 0.55}, "agreement": "The slab's 3 methods with dispersion disagree on the sign, and span 0.50 eV, or 417% of r²SCAN+rVV10's value. RPBE, without dispersion, has the same sign as r²SCAN+rVV10.", "zero_point_term_to_add_eV": {"r²SCAN+rVV10": -0.07}}, {"quantity": "reverse barrier", "definition": "The energy of the saddle less that of the path's end.", "eV": {"r²SCAN+rVV10": 1.88, "HSE06-D3(BJ)": 1.94, "rev-vdW-DF2": 1.74, "RPBE": 2.01, "ωB97M-V on a cluster": 2.16}, "agreement": "The slab's 3 methods with dispersion span 0.20 eV, or 11% of r²SCAN+rVV10's value.", "zero_point_term_to_add_eV": {"r²SCAN+rVV10": 0.0}}, {"quantity": "largest rise", "definition": "Each method's own largest rise from one state to a later one, between the reactants and the products, among the states that it calculated. In r²SCAN+rVV10 it's from the path's start to the saddle.", "eV": {"r²SCAN+rVV10": 0.35, "HSE06-D3(BJ)": 0.62, "rev-vdW-DF2": 0.27, "RPBE": 0.38, "ωB97M-V on a cluster": 0.76}, "agreement": "The slab's 3 methods with dispersion span 0.35 eV, or 100% of r²SCAN+rVV10's value.", "zero_point_term_to_add_eV": {"r²SCAN+rVV10": -0.07}}, {"quantity": "adsorption energy", "definition": "The energy of the path's start less that of the reactants apart. It's negative where the gas binds, before it reacts. Only places near the reacting sites were searched.", "eV": {"r²SCAN+rVV10": -0.23, "HSE06-D3(BJ)": -0.23, "rev-vdW-DF2": -0.22, "RPBE": 0.07, "ωB97M-V on a cluster": -0.21}, "agreement": "The slab's 3 methods with dispersion agree on the sign, and span 0.01 eV, or 4% of r²SCAN+rVV10's value. RPBE, without dispersion, has the opposite sign to r²SCAN+rVV10.", "zero_point_term_to_add_eV": {"r²SCAN+rVV10": 0.0}}, {"quantity": "reaction energy", "definition": "The energy of the products apart less that of the reactants apart. It's negative where the step releases energy. The surface after was relaxed from this path's end, and may not be in its lowest form.", "eV": {"r²SCAN+rVV10": -1.47, "HSE06-D3(BJ)": -1.29, "rev-vdW-DF2": -1.58, "RPBE": -1.69, "ωB97M-V on a cluster": -1.34}, "agreement": "The slab's 3 methods with dispersion agree on the sign, and span 0.29 eV, or 20% of r²SCAN+rVV10's value. RPBE, without dispersion, has the same sign as r²SCAN+rVV10.", "zero_point_term_to_add_eV": {"r²SCAN+rVV10": -0.08}}, {"quantity": "reaction energy before anything leaves", "definition": "The energy of the path's end less that of the reactants apart.", "eV": {"r²SCAN+rVV10": -1.76, "HSE06-D3(BJ)": -1.55, "rev-vdW-DF2": -1.86, "RPBE": -1.63, "ωB97M-V on a cluster": -1.61}, "agreement": "The slab's 3 methods with dispersion agree on the sign, and span 0.31 eV, or 18% of r²SCAN+rVV10's value. RPBE, without dispersion, has the same sign as r²SCAN+rVV10.", "zero_point_term_to_add_eV": {"r²SCAN+rVV10": -0.08}}, {"quantity": "desorption energy of what leaves", "definition": "The energy of the products apart less that of the path's end. It includes the surface's relaxation afterwards, and no barrier to it was searched for.", "eV": {"r²SCAN+rVV10": 0.29, "HSE06-D3(BJ)": 0.26, "rev-vdW-DF2": 0.27, "RPBE": -0.06, "ωB97M-V on a cluster": 0.27}, "agreement": "The slab's 3 methods with dispersion agree on the sign, and span 0.03 eV, or 10% of r²SCAN+rVV10's value. RPBE, without dispersion, has the opposite sign to r²SCAN+rVV10.", "zero_point_term_to_add_eV": {"r²SCAN+rVV10": 0.0}}], "rate_constants": {"about": "log₁₀ of rates in s⁻¹ over one saddle at one site, by harmonic transition-state theory. Each takes its method's energies, and r²SCAN+rVV10's quantum vibrations of the atoms that the zero-point terms cover, with those under 50 cm⁻¹ raised to that. The spread is that of the methods with dispersion. It isn't the whole error, since tunnelling, other paths, anharmonic motion and the other atoms' entropy are left out. None is given where a barrier is too low for the theory, or from a molecule that the method binds by under 3kT. They haven't been checked against measurements, and aren't rates of growth or etching.", "tables": [{"of": "From the gas over the saddle. It's for a free site and an ideal gas at 1 Torr, and holds while adsorbed molecules mostly desorb again. None is given where they would mostly fill the site.", "rates": [{"celsius": 25, "log10_per_second": {"r²SCAN+rVV10": 1.2, "HSE06-D3(BJ)": -3.4, "rev-vdW-DF2": null, "RPBE": -3.2, "ωB97M-V on a cluster": -6.0}}, {"celsius": 250, "log10_per_second": {"r²SCAN+rVV10": 2.2, "HSE06-D3(BJ)": -0.4, "rev-vdW-DF2": 4.5, "RPBE": -0.2, "ωB97M-V on a cluster": -1.8}, "spread_in_decades": 6.3}, {"celsius": 600, "log10_per_second": {"r²SCAN+rVV10": 3.0, "HSE06-D3(BJ)": 1.5, "rev-vdW-DF2": 4.4, "RPBE": 1.6, "ωB97M-V on a cluster": 0.6}, "spread_in_decades": 3.8}]}, {"of": "From the path's start over the saddle. The molecule can desorb instead, so this doesn't rank gases by how readily they react.", "rates": [{"celsius": 25, "log10_per_second": {"r²SCAN+rVV10": 8.3, "HSE06-D3(BJ)": 3.6, "rev-vdW-DF2": null, "RPBE": null, "ωB97M-V on a cluster": 1.4}}, {"celsius": 250, "log10_per_second": {"r²SCAN+rVV10": 10.5, "HSE06-D3(BJ)": 7.8, "rev-vdW-DF2": null, "RPBE": null, "ωB97M-V on a cluster": 6.6}}, {"celsius": 600, "log10_per_second": {"r²SCAN+rVV10": null, "HSE06-D3(BJ)": 10.1, "rev-vdW-DF2": null, "RPBE": null, "ωB97M-V on a cluster": null}}]}, {"of": "Backwards from the path's end over the saddle. The molecule can desorb instead, so this doesn't rank gases by how readily they react.", "rates": [{"celsius": 25, "log10_per_second": {"r²SCAN+rVV10": -19.7, "HSE06-D3(BJ)": -20.7, "rev-vdW-DF2": -17.3, "RPBE": null, "ωB97M-V on a cluster": -24.3}, "spread_in_decades": 7.0}, {"celsius": 250, "log10_per_second": {"r²SCAN+rVV10": -6.0, "HSE06-D3(BJ)": -6.6, "rev-vdW-DF2": -4.7, "RPBE": null, "ωB97M-V on a cluster": -8.7}, "spread_in_decades": 4.0}, {"celsius": 600, "log10_per_second": {"r²SCAN+rVV10": 1.3, "HSE06-D3(BJ)": 0.9, "rev-vdW-DF2": 2.1, "RPBE": null, "ωB97M-V on a cluster": -0.3}, "spread_in_decades": 2.4}]}]}, "notes": ["A separate search over sites and conformers found no product of this equation alone that lies more than 0.05 eV below this path's."], "states": {"about": "All of these are r²SCAN+rVV10's, unless a key names another method. An atom's number is its place in the cell, and a bonded neighbour is any atom within about 1.3 times the sum of the covalent radii, which at a saddle can be a mere contact. Energies count from the surface before the step, with any arriving gas far away. An imaginary wavenumber is from DFT's curvature along a direction that the optimiser's model gave, so its size is roughly a lower limit. An atom's moment is that within its Voronoi cell. A slab's gap and edges are those of the whole thin slab at its k-points, surface states and underside included, so they aren't the material's own. Those points omit Γ, so they can overstate even the slab's gap, and serve only to compare states. Where a molecule has no bound empty level, its LUMO is a state of its box. The dipole is the whole cell's, and is positive where its positive end is on top. Bader's charges are left out where their basins were doubtful, and on a slab with covalent bonds between like atoms, where their signs can mislead. Hirshfeld's are on another scale, and are usually several times smaller. ", "in_order": [{"state": "the surface before the step", "is": "a minimum", "bonded_neighbours_Å": {"Si49": "Si48 2.34, Si41 2.34, Si52 2.40"}, "hirshfeld_charges_e": {"Si49": 0.04}, "moments_muB": {"cell": 1.0, "Si49": 0.67}, "gap_eV": {"r²SCAN+rVV10": 1.12, "HSE06-D3(BJ)": 1.48}, "band_edges_from_the_vacuum_eV": {"r²SCAN+rVV10": {"highest_filled": -6.07, "lowest_empty": -4.94}, "HSE06-D3(BJ)": {"highest_filled": -6.32, "lowest_empty": -4.84}}, "dipole_e_Å": -0.61}, {"state": "the arriving gas", "is": "a molecule of SF₆", "lengths_Å": {"F81–S80": 1.57}, "bonded_neighbours_Å": {"S80": "F83 1.57, F84 1.57, F85 1.57, F86 1.57, F82 1.57, F81 1.57", "F81": "S80 1.57"}, "hirshfeld_charges_e": {"S80": 0.63, "F81": -0.1}, "homo_lumo_gap_eV": {"r²SCAN+rVV10": 8.13, "HSE06-D3(BJ)": 9.95}}, {"state": "the path's start", "is": "a minimum", "energy_eV": -0.23, "lengths_Å": {"Si49–F81": 3.17, "F81–S80": 1.58}, "bonded_neighbours_Å": {"Si49": "Si48 2.33, Si41 2.33, Si52 2.39", "S80": "F86 1.57, F83 1.57, F85 1.57, F82 1.57, F84 1.57, F81 1.58", "F81": "S80 1.58"}, "hirshfeld_charges_e": {"Si49": 0.04, "S80": 0.63, "F81": -0.11}, "moments_muB": {"cell": 1.0, "Si49": 0.62}, "gap_eV": {"r²SCAN+rVV10": 1.07, "HSE06-D3(BJ)": 1.43}, "dipole_e_Å": -0.57}, {"state": "the saddle", "is": "a saddle", "energy_eV": 0.12, "lengths_Å": {"Si49–F81": 2.21, "F81–S80": 1.79}, "angles_deg": {"S80–F81–Si49": 173}, "imaginary_wavenumber_per_cm": 512, "bonded_neighbours_Å": {"Si49": "F81 2.21, Si41 2.33, Si48 2.33, Si52 2.39", "S80": "F86 1.56, F85 1.59, F83 1.59, F84 1.59, F82 1.59, F81 1.79", "F81": "S80 1.79, Si49 2.21"}, "hirshfeld_charges_e": {"Si49": 0.08, "S80": 0.61, "F81": -0.15}, "moments_muB": {"cell": 1.0, "Si49": 0.39, "S80": 0.14}, "gap_eV": {"r²SCAN+rVV10": 0.76, "HSE06-D3(BJ)": 1.03}, "dipole_e_Å": -0.6}, {"state": "the path's end", "is": "a minimum", "energy_eV": -1.76, "lengths_Å": {"Si49–F81": 1.61, "F81–S80": 2.77}, "bonded_neighbours_Å": {"Si49": "F81 1.61, Si41 2.35, Si48 2.35, Si52 2.41", "S80": "F86 1.55, F85 1.62, F83 1.62, F84 1.62, F82 1.62", "F81": "Si49 1.61"}, "hirshfeld_charges_e": {"Si49": 0.18, "S80": 0.57, "F81": -0.19}, "moments_muB": {"cell": 1.0, "S80": 0.46, "F82": 0.13, "F84": 0.13, "F83": 0.13}, "gap_eV": {"r²SCAN+rVV10": 1.32, "HSE06-D3(BJ)": 1.89}, "dipole_e_Å": -0.75}, {"state": "the surface after the step", "is": "a minimum", "lengths_Å": {"Si49–F81": 1.6}, "bonded_neighbours_Å": {"Si49": "F81 1.60, Si41 2.35, Si48 2.35, Si52 2.42", "F81": "Si49 1.60"}, "hirshfeld_charges_e": {"Si49": 0.18, "F81": -0.19}, "gap_eV": {"r²SCAN+rVV10": 1.5, "HSE06-D3(BJ)": 1.95}, "band_edges_from_the_vacuum_eV": {"r²SCAN+rVV10": {"highest_filled": -6.27, "lowest_empty": -4.77}, "HSE06-D3(BJ)": {"highest_filled": -6.61, "lowest_empty": -4.66}}, "dipole_e_Å": -0.68}, {"state": "the leaving gas", "is": "a molecule of SF₅", "bonded_neighbours_Å": {"S80": "F86 1.55, F83 1.62, F84 1.62, F82 1.62, F85 1.62"}, "hirshfeld_charges_e": {"S80": 0.58}, "moments_muB": {"molecule": 1.0, "S80": 0.48, "F82": 0.13, "F83": 0.13, "F84": 0.13}, "homo_lumo_gap_eV": {"r²SCAN+rVV10": 2.63, "HSE06-D3(BJ)": 3.67}}]}, "structures": {"about": "Positions in Å of the reacting groups and the atoms that hold them, with the vacuum along +z. The minima and saddles are r²SCAN+rVV10's. The slab is periodic in its plane, so two bonded atoms may be printed a cell apart.", "the path's start": "Si41 4.14 6.74 13.70; Si48 1.42 4.01 13.70; Si49 3.23 4.92 14.86; Si52 4.92 3.23 14.93; S80 2.43 5.99 19.32; F81 2.44 5.97 17.74; F82 2.48 7.56 19.30; F83 4.00 5.94 19.33; F84 0.86 6.03 19.31; F85 2.38 4.41 19.34; F86 2.42 6.01 20.89", "the saddle": "Si41 4.14 6.74 13.71; Si48 1.41 4.01 13.71; Si49 3.24 4.91 14.84; Si52 4.93 3.23 14.92; S80 2.69 5.48 18.76; F81 2.85 5.32 16.99; F82 2.70 7.06 18.58; F83 4.28 5.48 18.86; F84 1.11 5.47 18.59; F85 2.69 3.89 18.87; F86 2.55 5.62 20.31", "the path's end": "Si41 4.15 6.74 13.70; Si48 1.42 4.01 13.70; Si49 3.22 4.93 14.88; Si52 4.93 3.23 14.93; S80 2.63 5.53 19.15; F81 2.81 5.34 16.39; F82 2.63 7.15 18.98; F83 4.24 5.53 19.22; F84 1.01 5.53 18.98; F85 2.62 3.92 19.21; F86 2.51 5.64 20.69"}, "run_times": ["search for the step's paths with the learned potential PET-MAD and D3(BJ) (86 atoms): 673 s on 16 vCPUs (AMD EPYC).", "starts for a second search with the learned potential PET-MAD and D3(BJ) (86 atoms): 217 s on 8 vCPUs (AMD EPYC).", "searches for saddles and their ends with a learned potential, and not DFT (86 atoms): 36 s on one shared H100.", "single points on a second search's paths with the learned potential PET-MAD and D3(BJ) (86 atoms): 67 s on 4 vCPUs (AMD EPYC).", "search for the lowest product with the learned potential PET-MAD and D3(BJ) (86 atoms): 191 s on 16 vCPUs (AMD EPYC).", "first guesses at the step's saddles with the learned potential PET-MAD and D3(BJ) (86 atoms): 346 s on 16 vCPUs (AMD EPYC).", "relaxations with a learned potential, and not DFT (80 atoms): 13 s on one shared H100.", "checks of the proposed structures with the learned potential PET-MAD and D3(BJ) (86 atoms): 40 s on 8 vCPUs (AMD EPYC).", "single points of a molecule or a capped cluster in HSE06-D3(BJ), ωB97M-V, r²SCAN+rVV10, in a triple-zeta basis, in PySCF, 4 runs (6 to 14 atoms): 52 to 196 s each on 8 vCPUs (AMD EPYC, Intel Xeon).", "single points of a molecule or a capped cluster in HSE06-D3(BJ), ωB97M-V, r²SCAN+rVV10, in a triple-zeta basis, in PySCF, 3 runs (20 atoms): 319 to 407 s each on 16 vCPUs (AMD EPYC, Intel Xeon)."]}